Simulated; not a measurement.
{"formula": "RbLi2(NH2)3", "space_group": "Cmcm", "property": "phonon spectrum", "method": {"name": "harmonic phonons by finite displacements in r²SCAN+rVV10", "program": "Our DFT code for the forces and phonopy 4.13 for the interpolation, with our own scripts for the force constants and sums", "known_error": "In our tests of r²SCAN, 11 of 136 crystals with a measured structure had an imaginary mode, and in 7 crystals whose lowest mode was at 20i to 73i cm⁻¹, VASP's lay within 9 cm⁻¹ of it."}, "notes": ["The force constants are from frozen waves at 6 distinct wavevectors, on a superlattice that is at least 10 Å across.", "The LO–TO splitting is from Born charges and ε∞ found by perturbation theory in our DFT code with r²SCAN.", "The zone's boundary is listed only where a wave doubles the cell.", "The dispersion's lines are in the reciprocal axes of the conventional cell, and run from Γ up to the wave that doubles the primitive cell. A point with * is interpolated, which is least sure for the lowest branches, and can make a real mode imaginary. At ζ = 0 the longitudinal modes have their shift for that direction.", "A negative frequency is an imaginary one.", "Wavevectors q are in the reciprocal axes of the conventional cell. After ≡ comes the shortest equivalent one.", "The remaining notes are on the crystal's structure and ground state.", "The gap in r²SCAN+rVV10 is typically 20 to 30% too narrow, by our tests."], "caution": "Some of these results are doubtful; see the notes after them.", "structure": {"cell": {"a": 8.504, "b": 10.826, "c": 5.21}, "sites": [["Rb", "4c", 0, 0.2159, 0.25], ["Li", "8e", 0.3544, 0, 0], ["N", "4c", 0, 0.599, 0.25], ["N", "8g", 0.2249, 0.8979, 0.25], ["H", "8g", 0.0927, 0.6589, 0.25], ["H", "8g", 0.1144, 0.9348, 0.25], ["H", "8g", 0.202, 0.8056, 0.25]], "relaxed_in": "r²SCAN+rVV10", "starting_structure": "a calculated one from the Materials Project"}, "values": {"has_imaginary_modes": true, "most_imaginary_frequency_cm-1": -245, "most_imaginary_at": "q = (1, 0, 0) ≡ (0, 1, 0)", "highest_frequency_cm-1": 3508, "optical_frequencies_at_gamma_cm-1": [-232, -183, -167, -19, 22, 27, 39, 58, 73, 76, 86, 123, 156, 186, 192, 209, 214, 217, 232, 234, 246, 250, 255, 290, 297, 300, 304, 313, 326, 328, 338, 348, 387, 394, 395, 417, 425, 433, 433, 437, 445, 517, 521, 525, 547, 556, 556, 566, 572, 578, 591, 1538, 1538, 1540, 1541, 1594, 1608, 3410, 3410, 3418, 3419, 3427, 3428, 3482, 3483, 3503, 3504, 3505, 3506], "frequencies_at_zone_boundary_cm-1": {"q = (1, 0, 0) ≡ (0, 1, 0)": [-245, -148, -137, -91, -59, 19, 37, 52, 57, 64, 75, 79, 80, 148, 154, 156, 168, 178, 202, 215, 216, 228, 236, 239, 259, 271, 293, 298, 308, 309, 320, 321, 341, 359, 374, 387, 391, 413, 419, 420, 422, 423, 440, 471, 481, 484, 497, 498, 565, 570, 579, 593, 604, 622, 1538, 1545, 1545, 1547, 1587, 1597, 3410, 3411, 3419, 3420, 3426, 3428, 3482, 3483, 3502, 3504, 3505, 3508], "q = (1/2, 1/2, 0)": [-222, -201, -107, -70, 24, 41, 41, 42, 54, 65, 67, 95, 96, 100, 139, 149, 172, 173, 178, 199, 206, 234, 243, 250, 262, 265, 288, 290, 312, 317, 324, 336, 339, 345, 345, 358, 385, 407, 413, 421, 433, 435, 443, 461, 508, 512, 529, 543, 555, 570, 572, 579, 587, 605, 1538, 1539, 1545, 1548, 1592, 1598, 3410, 3411, 3419, 3420, 3427, 3428, 3483, 3483, 3503, 3504, 3506, 3506], "q = (1, 0, 1/2)": [-171, -171, -32, -32, 37, 37, 59, 59, 101, 101, 133, 133, 144, 144, 180, 180, 181, 181, 187, 187, 212, 212, 226, 226, 253, 253, 281, 281, 329, 329, 335, 335, 372, 372, 382, 382, 415, 415, 419, 419, 437, 437, 439, 439, 503, 503, 520, 520, 527, 527, 569, 569, 630, 630, 1539, 1539, 1542, 1542, 1587, 1587, 3411, 3411, 3419, 3419, 3426, 3426, 3482, 3482, 3503, 3503, 3505, 3505], "q = (0, 0, 1/2)": [-129, -129, -89, -89, -23, -23, 35, 35, 39, 39, 72, 72, 145, 145, 182, 182, 192, 192, 207, 207, 222, 222, 222, 222, 250, 250, 267, 267, 308, 308, 320, 320, 341, 341, 395, 395, 418, 418, 425, 425, 435, 435, 472, 472, 533, 533, 543, 543, 543, 543, 551, 551, 614, 614, 1539, 1539, 1540, 1540, 1594, 1594, 3410, 3410, 3418, 3418, 3427, 3427, 3483, 3483, 3503, 3503, 3505, 3505], "q = (1/2, 1/2, 1/2)": [-125, -125, -70, -70, 24, 24, 44, 44, 70, 70, 114, 114, 148, 148, 171, 171, 179, 179, 197, 197, 210, 210, 226, 226, 244, 244, 274, 274, 318, 318, 333, 333, 370, 370, 376, 376, 393, 393, 417, 417, 437, 437, 489, 489, 521, 521, 533, 533, 536, 536, 557, 557, 613, 613, 1539, 1539, 1543, 1543, 1590, 1590, 3410, 3410, 3419, 3419, 3426, 3426, 3483, 3483, 3503, 3503, 3505, 3505]}, "dispersion_cm-1": {"(ζ, 0, 0)": {"ζ = 0": [-232, -183, -167, -19, 0, 0, 0, 22, 27, 58, 67, 73, 76, 86, 123, 156, 186, 192, 209, 214, 224, 232, 234, 246, 251, 255, 290, 297, 300, 304, 313, 326, 328, 343, 348, 387, 394, 395, 417, 425, 433, 437, 445, 449, 521, 525, 547, 556, 556, 566, 572, 578, 580, 591, 1538, 1538, 1540, 1547, 1594, 1608, 3410, 3410, 3419, 3421, 3427, 3428, 3482, 3483, 3504, 3504, 3505, 3506], "ζ = 1/2*": [-243, -157, -107, -57, -41, 35, 40, 45, 46, 57, 68, 76, 86, 120, 121, 170, 172, 185, 187, 196, 206, 219, 241, 247, 261, 264, 286, 295, 310, 313, 315, 331, 333, 340, 363, 367, 378, 393, 420, 422, 425, 441, 443, 481, 505, 515, 534, 541, 549, 570, 576, 583, 587, 589, 1539, 1542, 1542, 1548, 1594, 1596, 3410, 3411, 3419, 3420, 3427, 3428, 3483, 3483, 3503, 3504, 3506, 3506], "ζ = 5/6*": [-245, -149, -128, -87, -60, 24, 37, 51, 55, 66, 73, 84, 89, 145, 145, 158, 163, 181, 194, 213, 215, 232, 233, 246, 255, 270, 293, 295, 309, 310, 319, 319, 344, 357, 373, 387, 389, 394, 410, 423, 425, 440, 446, 461, 484, 493, 499, 509, 566, 567, 579, 591, 602, 616, 1538, 1545, 1545, 1547, 1588, 1596, 3410, 3411, 3419, 3420, 3426, 3428, 3483, 3483, 3502, 3504, 3505, 3507], "ζ = 1": [-245, -148, -137, -91, -59, 19, 37, 52, 57, 64, 75, 79, 80, 148, 154, 156, 168, 178, 202, 215, 216, 228, 236, 239, 259, 271, 293, 298, 308, 309, 320, 321, 341, 359, 374, 387, 391, 413, 419, 420, 422, 423, 440, 471, 481, 484, 497, 498, 565, 570, 579, 593, 604, 622, 1538, 1545, 1545, 1547, 1587, 1597, 3410, 3411, 3419, 3420, 3426, 3428, 3482, 3483, 3502, 3504, 3505, 3508]}, "(0, ζ, 0)": {"ζ = 0": [-232, -183, -167, -19, 0, 0, 0, 22, 27, 39, 58, 73, 86, 115, 123, 156, 186, 199, 209, 214, 217, 232, 234, 246, 250, 255, 290, 297, 300, 304, 313, 326, 328, 338, 348, 387, 394, 395, 417, 425, 433, 433, 437, 445, 517, 521, 525, 547, 556, 566, 572, 578, 587, 627, 1538, 1538, 1541, 1545, 1594, 1608, 3410, 3410, 3419, 3419, 3427, 3428, 3482, 3483, 3503, 3504, 3506, 3506], "ζ = 1/2*": [-218, -200, -157, -73, -28, 16, 27, 33, 54, 61, 61, 64, 87, 132, 138, 159, 168, 188, 196, 217, 227, 234, 236, 246, 252, 257, 280, 308, 309, 315, 321, 328, 332, 337, 371, 375, 391, 410, 420, 423, 430, 430, 440, 442, 490, 498, 516, 533, 568, 568, 573, 587, 592, 627, 1539, 1541, 1542, 1546, 1589, 1604, 3410, 3411, 3419, 3420, 3426, 3428, 3483, 3483, 3503, 3504, 3505, 3507], "ζ = 1": [-245, -148, -137, -91, -59, 19, 37, 52, 57, 64, 75, 79, 80, 148, 154, 156, 168, 178, 202, 215, 216, 228, 236, 239, 259, 271, 293, 298, 308, 309, 320, 321, 341, 359, 374, 387, 391, 413, 419, 420, 422, 423, 440, 471, 481, 484, 497, 498, 565, 570, 579, 593, 604, 622, 1538, 1545, 1545, 1547, 1587, 1597, 3410, 3411, 3419, 3420, 3426, 3428, 3482, 3483, 3502, 3504, 3505, 3508]}, "(0, 0, ζ)": {"ζ = 0": [-226, -183, -167, -19, 0, 0, 0, 22, 27, 39, 58, 76, 86, 119, 123, 156, 186, 192, 209, 217, 232, 232, 234, 246, 250, 255, 290, 298, 300, 304, 313, 326, 328, 338, 348, 394, 395, 417, 425, 428, 433, 433, 437, 497, 517, 521, 525, 547, 556, 566, 572, 578, 591, 636, 1538, 1538, 1540, 1541, 1594, 1608, 3410, 3410, 3419, 3419, 3427, 3428, 3482, 3483, 3503, 3504, 3505, 3506], "ζ = 1/4*": [-195, -151, -128, -54, -40, -13, 18, 37, 46, 56, 64, 92, 96, 131, 140, 171, 187, 198, 206, 215, 225, 229, 231, 238, 249, 253, 272, 290, 301, 308, 323, 325, 331, 343, 345, 397, 421, 426, 426, 428, 428, 430, 444, 504, 512, 517, 529, 549, 559, 559, 560, 576, 584, 632, 1539, 1539, 1540, 1540, 1593, 1602, 3410, 3410, 3418, 3419, 3427, 3427, 3482, 3483, 3503, 3503, 3505, 3506], "ζ = 1/2": [-129, -129, -89, -89, -23, -23, 35, 35, 39, 39, 72, 72, 145, 145, 182, 182, 192, 192, 207, 207, 222, 222, 222, 222, 250, 250, 267, 267, 308, 308, 320, 320, 341, 341, 395, 395, 418, 418, 425, 425, 435, 435, 472, 472, 533, 533, 543, 543, 543, 543, 551, 551, 614, 614, 1539, 1539, 1540, 1540, 1594, 1594, 3410, 3410, 3418, 3418, 3427, 3427, 3483, 3483, 3503, 3503, 3505, 3505]}}, "density_of_states": {"bin_width_cm-1": 200, "percent_of_modes": [21, 25, 21, 2, 0, 0, 0, 8, 0, 0, 0, 0, 0, 0, 0, 0, 0, 17], "percent_imaginary": 6.0}, "mean_frequency_cm-1": null, "zero_point_energy_meV_per_atom": null, "vibrational_entropy_J_per_K_mol_atoms": null, "isochoric_heat_capacity_J_per_K_mol_atoms": null}, "ground_state": {"method": "r²SCAN+rVV10", "program": "our DFT code", "energy_above_hull_meV_per_atom": 10, "magnetic_order": "none"}, "notes_on_the_results": {"notes": ["There are imaginary modes at 6 of the 6 wavevectors that were calculated. The lowest calculated mode is 245i cm⁻¹ at the zone-boundary point q = (1, 0, 0) ≡ (0, 1, 0). It has 92% of its kinetic energy on H, and moves the atoms mostly along c. H moves furthest. So the crystal would distort at 0 K, unless zero-point motion prevents it. Heat can make such a structure stable, which harmonic phonons can't show.", "The optical frequencies at Γ are without the shift of the longitudinal modes, which takes none above the highest.", "The sums over the modes don't count as values, since they need every mode to be real. With every imaginary mode, which is 6.0% of all, taken as a real one of the same size, the sums over the zone give a mean frequency of 928 cm⁻¹, a zero-point energy of 172.5 meV per atom, and at 298 K an entropy of 19.0 and a heat capacity of 15.4 J/(K·mol of atoms). The lowest gap in the spectrum runs from 636 to 1538 cm⁻¹."]}, "run_times": {"this_property": ["Our DFT code, r²SCAN+rVV10 single point (24 atoms, 64 k-points): 11 s on 4 vCPUs (AMD EPYC).", "Our DFT code, r²SCAN+rVV10 single point, 97 runs: from 6 s to 16 s (both of those: 48 atoms, 32 k-points) on 16 vCPUs (AMD EPYC), summing to 18 min.", "Our DFT code, r²SCAN DFPT permittivity and Born charges with their ground state (24 atoms, 75 k-points, further k-points of its own for the field's response): 14 s on 16 vCPUs (AMD EPYC).", "phonopy, phonon spectrum and thermal properties from given force constants (24 atoms): 6 s on 4 vCPUs (AMD EPYC).", "phonopy, phonon density of states from given force constants (24 atoms): 2 s on 4 vCPUs (AMD EPYC).", "phonopy, phonon dispersion from given force constants (24 atoms): 1 s on 4 vCPUs (AMD EPYC).", "Together these used 4.8 vCPU-hours."]}}